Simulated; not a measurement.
{"formula": "Ta2Cr2CoNi", "space_group": "Amm2", "property": "Bader charges", "method": {"name": "r²SCAN, with Bader's analysis of the density", "program": "our DFT code", "known_error": "In our tests on over 100 crystals, our DFT code's and VASP's mean charges of an element differed by 0.01 e in the median, and by about 0.3 e at most, in perchlorates, where our DFT code's match a calculation with all the electrons."}, "notes": ["Sites are numbered by element in the order of the structure's list, and are given only where an element's atoms differ by 0.05 e or more.", "A Bader charge is not an oxidation state: in a salt it's usually smaller, and in an alloy it also counts how the atoms share the space.", "Our own script averages the atoms' charges, and gives any maximum of the density on a bond between two like atoms of a non-metal or metalloid to those atoms.", "Electrons between the atoms, as in an electride, count as an atom's unless the density has a maximum there.", "The values leave out spin–orbit coupling.", "The remaining notes are on the crystal's structure and ground state.", "r²SCAN puts the magnetic metals Cr, Fe and Co too low in energy beside many of their compounds, so one that has been made can seem unstable, most of all where that element is among its competing phases.", "r²SCAN can give a metal moments that are too large, or that the real one lacks, and can choose the wrong order."], "caution": "The crystal's structure or ground state is in some doubt; see the notes after the results.", "structure": {"cell": {"a": 8.058, "b": 4.768, "c": 8.247}, "sites": [["Ta", "4c", 0.1874, 0, 0], ["Ta", "4c", 0.3184, 0, 0.3329], ["Cr", "2a", 0, 0, 0.494], ["Cr", "2b", 0.5, 0, 0.827], ["Cr", "4d", 0, 0.2449, 0.2515], ["Co", "4e", 0.5, 0.2443, 0.0756], ["Ni", "4c", 0.2511, 0, 0.664]], "relaxed_in": "r²SCAN", "starting_structure": "a calculated one, made by putting other elements into a structure from the Materials Project or the Crystallography Open Database and relaxing it with the learned potential PET-OMat"}, "values": {"mean_charges_e": {"Ta": 0.82, "Cr": -0.03, "Co": -0.67, "Ni": -0.91}, "charges_of_unlike_sites_e": {"Ta1": 0.78, "Ta2": 0.86, "Cr1": -0.12, "Cr2": 0.27, "Cr3": -0.13}, "mean_basin_volumes_Å3": {"Ta": 14.9, "Cr": 11.7, "Co": 12.7, "Ni": 13.2}}, "ground_state": {"method": "r²SCAN", "program": "our DFT code", "energy_above_hull_meV_per_atom": 105, "magnetic_order": "ferrimagnetic", "kind_of_order_is_decided_in_this_method": false}, "notes_on_the_results": {"notes": ["The remaining notes are on the crystal's structure and ground state.", "The magnetic order is undecided, since the lowest states are too close to rank with confidence."]}, "run_times": {"this_property": ["Our DFT code, r²SCAN single point with Bader charges (12 atoms, 576 k-points, spin-polarised): 2.0 min on 16 vCPUs (AMD EPYC)."]}}